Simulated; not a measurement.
{"formula": "Sr2AgGa7", "space_group": "P-4m2", "property": "Bader charges", "method": {"name": "r²SCAN, with Bader's analysis of the density", "program": "our DFT code", "known_error": "In our tests on over 100 crystals, our DFT code's and VASP's mean charges of an element differed by 0.01 e in the median, and by about 0.3 e at most, in perchlorates, where our DFT code's match a calculation with all the electrons."}, "notes": ["Sites are numbered by element in the order of the structure's list, and are given only where an element's atoms differ by 0.05 e or more.", "A Bader charge is not an oxidation state: in a salt it's usually smaller, and in an alloy it also counts how the atoms share the space.", "Our own script averages the atoms' charges, and gives any maximum of the density on a bond between two like atoms of a non-metal or metalloid to those atoms.", "Electrons between the atoms, as in an electride, count as an atom's unless the density has a maximum there."], "structure": {"cell": {"a": 4.406, "c": 10.839}, "sites": [["Sr", "2g", 0, 0.5, 0.2524], ["Ag", "1a", 0, 0, 0], ["Ga", "1b", 0.5, 0.5, 0], ["Ga", "1c", 0.5, 0.5, 0.5], ["Ga", "1d", 0, 0, 0.5], ["Ga", "2g", 0, 0.5, 0.6325], ["Ga", "2g", 0, 0.5, 0.8665]], "relaxed_in": "r²SCAN", "starting_structure": "a calculated one from the Alexandria database"}, "values": {"mean_charges_e": {"Sr": 1.38, "Ag": -0.53, "Ga": -0.32}, "charges_of_unlike_sites_e": {"Ga1": -0.18, "Ga2": -0.25, "Ga3": -0.24, "Ga4": -0.46, "Ga5": -0.32}, "mean_basin_volumes_Å3": {"Sr": 19.3, "Ag": 22.9, "Ga": 21.3}}, "ground_state": {"method": "r²SCAN", "program": "our DFT code", "energy_above_hull_meV_per_atom": 1, "magnetic_order": "none"}, "run_times": {"this_property": ["Our DFT code, r²SCAN single point with Bader charges (10 atoms, 432 k-points): 40 s on 4 vCPUs (AMD EPYC)."]}}